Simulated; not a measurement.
{"formula": "Na3LaU2Se6", "space_group": "C2/m", "property": "orbital make-up of the electronic states", "method": {"name": "r²SCAN+rVV10, with Löwdin's projections of the states", "program": "our DFT code", "known_error": "In our tests on 61 crystals, our DFT code and VASP agreed within 0.05 eV on a centre and 1 point on a share nine times in ten, but another choice of orbitals often changes a share by 10 to 60% of itself, and typically moves a centre by 0.1 eV, or by 0.3 for an early metal's d and 0.7 for a metal's p."}, "notes": ["Our DFT code projects the states on free atoms' orbitals, made orthogonal by Löwdin's method, and our own script averages over energy, so counts and shares are approximate.", "A shell's centre is the mean energy of the middle 80% of its filled states, over all its element's atoms, and its marks are the means around their 10% and 90% points. Its count includes its share of the bonds, so a formally empty shell has one too.", "In reality the 5f states of U are much changed by spin–orbit coupling and by correlation, which are left out, so their figures are only a rough guide.", "The shares of the highest filled and the lowest empty state are means over any states that are degenerate with them. Those within 0.3 eV can differ, since a flatter band nearby can outweigh that state.", "The rest of the states lies in shells that aren't named, such as most elements' outer s, or in no orbital, as between the atoms. Most metals' empty p shells aren't projected on, so their neighbours' counts and shares take in part of that weight.", "The d shells of La and U are wide enough to take in part of the neighbours' states, so their weight in the filled states can be too high.", "The f shell of La is empty in the free atom, so its count is mixed in from other states, and its weight in the filled states depends much on the projection.", "These states are calculated without spin–orbit coupling, which would split Se 4p, and could mix or swap the make-up of the band edges.", "The remaining notes are on the crystal's structure and ground state.", "A partly filled 5f shell has several states in r²SCAN, and a calculation can end in one that is up to 0.1 eV per atom above the lowest, with another gap and another ranking of the magnetic orders.", "The ground state's moments on uranium are the spins alone, without the orbital moments that spin–orbit coupling brings. The real moments on uranium, and their order, may be quite different, or they may vanish.", "r²SCAN puts the filled 5f levels of uranium too high and the empty ones too low, so the real gap may be much wider than r²SCAN's.", "With spin–orbit coupling a gap in r²SCAN+rVV10 is usually too narrow, so it needn't be nearer the real one than the gap without.", "r²SCAN+rVV10 can choose the wrong magnetic order, or give one to a crystal that really has none."], "caution": "The crystal's structure or ground state is in some doubt; see the notes after the results.", "structure": {"cell": {"a": 7.389, "b": 12.799, "c": 7.302, "beta": 109.72}, "sites": [["Na", "2a", 0, 0, 0], ["Na", "4g", 0, 0.3343, 0], ["La", "2d", 0, 0.5, 0.5], ["U", "4h", 0, 0.1668, 0.5], ["Se", "4i", 0.2414, 0, 0.7416], ["Se", "8j", 0.2501, 0.1696, 0.2592]], "relaxed_in": "r²SCAN+rVV10", "starting_structure": "a calculated one from the Alexandria database"}, "values": {"filled_shells": {"La 5d": {"electrons_per_atom": 1.8, "centre_eV": null, "lower_mark_eV": null, "upper_mark_eV": -1.9}, "La 4f": {"electrons_per_atom": 0.2, "centre_eV": -2.68, "lower_mark_eV": -3.9, "upper_mark_eV": -0.7}, "U 6d": {"electrons_per_atom": 2.0, "centre_eV": null, "lower_mark_eV": null, "upper_mark_eV": -2.6}, "U 5f": {"electrons_per_atom": 3.1, "centre_eV": -0.43, "lower_mark_eV": -2.3, "upper_mark_eV": -0.1}, "Se 4p": {"electrons_per_atom": 4.7, "centre_eV": -3.39, "lower_mark_eV": -4.5, "upper_mark_eV": -2.5}}, "shares_within_0.3_eV_of_the_valence_band_top_percent": {"U 5f": 85, "Se 4p": 6, "U 6d": 3, "La 5d": 3, "La 4f": 1, "the rest": 1}, "shares_within_0.3_eV_of_the_conduction_band_bottom_percent": {"U 6d": 47, "La 5d": 23, "Se 4p": 10, "U 5f": 10, "La 4f": 1, "the rest": 8}, "shares_of_the_highest_filled_state_percent": {"U 5f": 83, "Se 4p": 11, "La 4f": 2, "U 6d": 2, "the rest": 1}, "shares_of_the_lowest_empty_state_percent": {"U 6d": 52, "La 5d": 28, "Se 4p": 9, "U 5f": 1, "the rest": 9}, "other_spins_edge_below_the_valence_band_top_eV": 2.23, "other_spins_edge_above_the_conduction_band_bottom_eV": 0.36, "top_and_bottom_have_opposite_spins": false}, "ground_state": {"method": "r²SCAN+rVV10", "program": "our DFT code", "energy_above_hull_meV_per_atom": 1, "magnetic_order": "ferromagnetic", "kind_of_order_is_decided_in_this_method": false}, "notes_on_the_results": {"notes": ["Part of La 5d lies far down, among the s bands, which pull its lower mark down to −11.4 eV, and can pull its centre too, which comes out at −4.22 eV, so neither is given as a value.", "Part of U 6d lies far down, among the s bands, which pull its lower mark down to −13.3 eV, and can pull its centre too, which comes out at −4.72 eV, so neither is given as a value.", "Energies are from the valence-band top, and states are counted down to −12 eV, or −17 for La 5d, U 6d and Se 4p. A shell may have gaps between its marks, so its centre is a mean and needn't be a level. Weight in a distant band can pull a mark far out, and the centre too.", "The remaining notes are on the crystal's structure and ground state.", "The magnetic order is undecided, since an order that lay near or below parallel spins in rougher runs has no final run on this structure."]}, "run_times": {"this_property": ["Our DFT code, r²SCAN+rVV10 single point with density of states (24 atoms, 60 k-points, 280-point k-mesh for the density of states, spin-polarised): 4.0 min on 16 vCPUs (AMD EPYC).", "Our DFT code, r²SCAN+rVV10 single point with density of states (24 atoms, 120 k-points, 280-point k-mesh for the density of states, spin-polarised): 23 min on 32 vCPUs (AMD EPYC).", "Our DFT code, r²SCAN+rVV10 single point with density of states, with its SCF unconverged (24 atoms, 120 k-points, 280-point k-mesh for the density of states, spin-polarised): 29 min on 16 vCPUs (Intel Xeon).", "Together these used 21 vCPU-hours."]}}